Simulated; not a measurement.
{"film": "amorphous In–Ga–Zn oxide (In:Ga:Zn = 1:3:2)", "defect": "two H in an oxygen vacancy", "method": "Plane-wave PAW DFT in VASP 6.6.1, with the potentials In_d, Ga_d_GW, Zn, O and H, at 450 eV, in a periodic amorphous cell of about 72 metal atoms, made self-consistent at the one k-point (¼, ¼, ¼). Each run begins with a rough one in PBEsol, which in a charged cell gives a BRMIX warning, as it starts from neutral atoms. Every run is a single point at a structure that r²SCAN relaxed in our DFT code, in a cell that a learned potential had quenched. A defect's structure is a minimum from a search about one site. It needn't be the lowest there, nor its charge the stable one. The cell has one defect for about 100 O, and a uniform background cancels any charge. Its O are matched to the perfect film's by the least movement, which also names any vacant site, and a distance from the defect is from the nearest of that site and its H. r²SCAN and LAK are meta-GGAs, and HSE06 is a screened hybrid. A shift is a core electron's binding energy, as XPS sees it, less its element's mean in the perfect cell. An initial-state shift has no hole, and is that of the depth of r²SCAN's 1s level, for the metals too. A shift with the hole comes from the cost in total energy of taking an electron from one atom's O 1s, In 3d, Ga 2p or Zn 2p shell and out of the cell, while the valence electrons relax, without spin, and the atoms and the other core electrons are held. That cost less the 1s level's depth is set against its mean over eight O, or two atoms of that metal, drawn at random from the perfect cell, and the difference is added to the initial-state shift. A defect's cell is aligned with the perfect one on the levels of the half of the atoms that lie furthest from the defect. The atoms described are any hydroxyl's O, the nearest metal to any H on metal and, where electrons are trapped, the nearby metal or pair of metals whose spheres gain most s electrons in r²SCAN. Beside an H, those must also match the metals that hold the electrons in our DFT code. If that leaves no O or no metal, the most changed one is added, which is that within 4 Å whose 1s level the defect moves most, up or down. In, Ga and Zn count as bonded to O within 2.65, 2.35 and 2.5 Å, and to H within 2.45, 2.2 and 2.25, and H to O within 1.3.", "film's_making": "The film is modelled by 8 cubic, periodic and stoichiometric cells of 168 atoms, with no surface and no hydrogen of their own. A learned potential cooled each from a melt, at 10 K/ps from 1,900 to 700 K, at no pressure. r²SCAN relaxed the cells to zero pressure, though a cube keeps a shear stress of about 1 GPa, and aged them: it put a vacancy (neutral, and +2) or a proton at each O, or a hydride beside each metal atom, relaxed, undid that and relaxed again, and kept any form that was over 0.04 eV lower with no O–O or metal–metal bond. A wider search can still find lower ones. A sputtered or ALD film isn't made so, and its structure may differ.", "known_errors": "An initial-state shift can have the wrong sign beside a defect: in our first 450 or so defects, r²SCAN's hole added 0.4 to 1.0 eV at a hydroxyl, and took 0.3 to 1.0 eV from a metal with trapped electrons, 0.2 ± 0.1 from a hydride's metal and 0.1 ± 0.2 from an O beside a vacancy. Beside a charged defect that was alone, with no free carriers, the shifts would be roughly 0.2 eV higher for each positive charge and lower for each negative one, which can be 100% of them, and that isn't added. The few drawn atoms leave the zero of the shifts with a hole unsure by about 0.04 eV, or 8% of a shift of 0.5 eV. In five defects' cells, a cutoff of 600 eV or four k-points moved r²SCAN's shifts by at most 0.01 eV, or 2% of their mean size. Between gases, such shifts were within about 5% of those of PySCF with all electrons, though each metal had only two or three gases. No larger cell was tried, and no second code has repeated a film.", "lab_check": "Against hydroxyls' measured O 1s shifts in eight crystalline hydroxides and oxyhydroxides, r²SCAN's were 14% (0.16 eV) off on average, mostly too small, which passes our bar of 25%. LAK's and HSE06's were 12% off. In amorphous InGaZnO₄, ZnGa₂O₄ and ZnAl₂O₄, seven separations of O 1s from a metal's line, less the same in that metal's own oxide, were 92% (0.23 eV) off in r²SCAN, which misses that bar, though the sources themselves scatter by 0.1 to 0.3 eV. The shifts of metal–metal bonds in GaSe and InSe had the right sign and were 33% too small, but are too few for a test. No shift at a vacancy or a hydride was checked.", "series": "XPS shifts: pairs of H in oxygen vacancies in amorphous In–Ga–Zn oxide (In:Ga:Zn = 1:3:2)", "cell": {"name": "cell 4, site 145", "atoms_with_no_defect": "In12 Ga36 Zn24 O96", "side_Å": 12.92, "film's_density_g/cm³": 5.48}, "charge": "0", "hydrogen_is": "two H on metals", "metals_about_the_vacant_site_in_the_perfect_film": "In2Ga", "atoms_within_4_Å_of_the_defect_or_described_below,_by_their_numbers_in_this_cell,_xyz_in_Å": "the vacant site: -0.45 -0.66 0.61; H 167: 0.00 0.00 0.00; H 168: -0.48 -1.48 1.55; In 1: -1.06 1.20 -0.57; Ga 46: 0.50 -0.12 2.09; In 4: 0.30 -2.17 -0.08; O 108: 1.99 -0.79 1.01; O 123: -1.59 -1.97 -1.01; O 122: -0.85 1.26 2.01; Ga 38: 2.29 0.06 -0.77; O 112: 1.52 1.74 -0.90; O 158: 0.75 -1.04 3.69; O 95: 1.40 -1.30 -1.63; O 148: -1.29 0.39 -2.52; O 113: -3.36 -1.77 1.71; Ga 24: -2.84 -2.65 0.17; O 77: -1.99 -4.03 1.08; O 125: -3.03 0.83 0.25; O 153: 1.09 -3.91 0.63; Ga 12: -0.13 -2.49 4.43; O 98: -1.93 -2.41 4.18; Ga 16: -2.69 1.21 2.02; Zn 65: -2.76 -3.48 2.74; O 116: 1.64 1.57 2.39; Zn 62: 2.02 2.79 0.71; O 102: -1.40 3.14 -0.93; Ga 44: -1.91 -1.37 -2.72; Zn 54: -0.57 -5.15 0.52; O 111: 0.31 -4.23 4.11; Ga 25: 3.36 -1.71 2.01; Zn 66: 1.59 -4.64 2.55; O 128: -3.25 0.48 3.58", "atoms": [{"line": "O 1s of atom 108", "is": "the most changed O within 4 Å", "neighbours_(and_how_many_O_each_metal_has)": "Ga at 1.93 Å (4 O), Ga at 1.96 Å (4 O), Ga at 1.99 Å (4 O), In at 2.44 Å (4 O)", "from_the_defect_Å": 2.37, "in_the_perfect_film": "Ga at 1.88 Å (4 O), Ga at 1.91 Å (4 O), Ga at 1.96 Å (5 O)", "moved_from_there_Å": 0.17, "initial-state_shift_in_r²SCAN_eV": 0.61, "of_which_the_change_from_the_perfect_film_eV": 0.51, "shift_with_the_hole_eV": {"r²SCAN": 0.41, "LAK": 0.42, "HSE06": 0.42}}, {"line": "In 3d of atom 1", "is": "the nearest metal to an H on metal", "neighbours": "O at 2.01, 2.12, 2.17 and 2.59 Å; H at 1.69 Å; nearest metal Ga at 3.07 Å", "from_the_defect_Å": 1.7, "in_the_perfect_film": "O at 2.06, 2.09, 2.13, 2.19, 2.39 and 2.43 Å; nearest metal Ga at 2.99 Å", "moved_from_there_Å": 0.19, "initial-state_shift_in_r²SCAN_eV": 0.35, "of_which_the_change_from_the_perfect_film_eV": 0.15, "shift_with_the_hole_eV": {"r²SCAN": 0.22, "LAK": 0.25, "HSE06": 0.22}}, {"line": "Ga 2p of atom 46", "is": "the nearest metal to an H on metal", "neighbours": "O at 1.86, 1.93, 1.96 and 2.06 Å; H at 1.76 and 2.15 Å; nearest metal Zn at 2.86 Å", "from_the_defect_Å": 1.76, "in_the_perfect_film": "O at 1.85, 1.85, 1.96, 1.99 and 2.07 Å; nearest metal Zn at 2.88 Å", "moved_from_there_Å": 0.18, "initial-state_shift_in_r²SCAN_eV": 0.68, "of_which_the_change_from_the_perfect_film_eV": 0.47, "shift_with_the_hole_eV": {"r²SCAN": 0.46, "LAK": 0.5, "HSE06": 0.5}}], "other_atoms_within_4_Å": {"columns": "the atom (and its neighbours), its distance from the defect in Å, its initial-state shift in r²SCAN, and the change in that from the perfect film, in eV", "rows": ["In 4 (4 O and 2 H, was 5 O) 1.83 0.33 0.41", "O 123 (InGa2) 2.38 0.37 0.31", "O 122 (InGa2Zn) 2.41 0.47 0.29", "Ga 38 (4 O) 2.42 0.13 0.15", "O 112 (Ga2Zn, was InGa2Zn) 2.48 0.58 -0.40", "O 158 (Ga2Zn) 2.50 0.26 -0.08", "O 95 (InGaZn) 2.51 -0.28 0.09", "O 148 (InGa2) 2.85 0.31 -0.08", "O 113 (Ga2Zn) 2.91 -0.46 0.10", "Ga 24 (4 O) 2.98 -0.48 0.04", "O 77 (GaZn2) 3.00 -0.39 0.03", "O 125 (InGa2) 3.00 0.35 0.22", "O 153 (InZn3) 3.03 -0.22 0.00", "Ga 12 (4 O) 3.06 0.05 -0.04", "O 98 (Ga2Zn) 3.14 0.35 0.01", "Ga 16 (4 O) 3.24 0.10 0.17", "Zn 65 (4 O) 3.26 0.20 0.05", "O 116 (Ga2Zn2) 3.30 0.63 -0.06", "Zn 62 (4 O) 3.52 0.30 -0.12", "O 102 (In2Zn) 3.56 -0.15 0.14", "Ga 44 (4 O) 3.60 0.05 0.13", "Zn 54 (4 O) 3.82 -0.24 -0.03", "O 111 (Ga2Zn) 3.84 0.16 -0.02", "Ga 25 (4 O) 3.87 0.09 0.18", "Zn 66 (5 O) 3.90 -0.31 -0.03", "O 128 (InGa2) 3.95 0.06 0.04"]}, "initial-state_shifts_in_r²SCAN_of_the_cell's_95_O": {"mean_change_from_the_perfect_film_of_the_16_within_4_Å_eV": 0.07, "greatest_eV": {"here": 0.77, "at_the_same_sites_in_the_perfect_film": 0.98}, "number_over_+0.8_eV": {"here": 0, "at_the_same_sites_in_the_perfect_film": 1}}, "mean_seconds_for_one_hole_on_16_vCPUs,_with_the_last_two_starting_from_r²SCAN's_orbitals": {"the start in PBEsol": 238, "r²SCAN": 403, "LAK": 419, "HSE06": 2528}, "run_times": ["r²SCAN ground state, with core levels and field gradients, in VASP, 2 runs (168 to 169 atoms): 795 to 820 s each on 16 vCPUs (Intel Xeon).", "single points with a core hole in r²SCAN, then LAK, then HSE06, in VASP, 3 runs (169 atoms): 2,862 to 4,016 s each on 16 vCPUs (AMD EPYC, Intel Xeon).", "LAK ground state, with core levels and field gradients, in VASP (169 atoms): 772 s on 16 vCPUs (AMD EPYC).", "HSE06 ground state, with core levels and field gradients, in VASP (169 atoms): 3,148 s on 16 vCPUs (Intel Xeon)."]}